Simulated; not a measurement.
{"formula": "Na2CoCl4", "space_group": "Pnma", "property": "lattice thermal conductivity", "of": {"temperature_K": 600}, "method": {"name": "the phonons' Boltzmann equation with three-phonon, four-phonon and isotope scattering but none by spins, and wave-like tunnelling between branches, on forces from r²SCAN+U", "program": "The DFT code, phono3py 4.13 and FourPhonon 1.3, with our own scripts for the force constants", "known_error": "In our tests near 300 K, some in PBEsol, crystals that were too anharmonic for this method or had imaginary modes came out at 0.3 to 4 times the measured value."}, "notes": ["The crystal is taken as perfectly ordered, and any mixing of its elements on one kind of site, as in a solid solution, would usually lower the conductivity, and greatly if their masses differ widely.", "The forces are those of the antiferromagnetic state that was calculated, at 0 K. Heat that the spins carry is left out, and so is their scattering of phonons. That scattering would lower the lattice's part, above all where the spins are disordered. In our test at 300 K, MnF₂, MnO and MnTe, and NiO and Fe₂O₃ with a U, came out at 0.7 to 1.4 times their measured conductivities, but Cr₂O₃ at 3.4 times.", "An element's sites are numbered in the order in which the structure lists them.", "Wavevectors q are in the reciprocal axes of the conventional cell.", "The remaining notes are on the crystal's structure and ground state.", "In our tests on five chlorides and bromides, the gap in r²SCAN with a U was up to 1.5 eV too narrow.", "r²SCAN+U can choose the wrong magnetic order, or give one to a crystal that really has none."], "caution": "Some of these results are doubtful; see the notes after them.", "structure": {"cell": {"a": 13.681, "b": 8.031, "c": 6.403}, "sites": [["Na", "4a", 0, 0, 0], ["Na", "4c", 0.2308, 0.25, 0.4912], ["Co", "4c", 0.4089, 0.25, 0.9102], ["Cl", "4c", 0.0631, 0.25, 0.7321], ["Cl", "4c", 0.4089, 0.25, 0.2646], ["Cl", "8d", 0.1658, 0.5247, 0.2598]], "relaxed_in": "r²SCAN+U (U = 2.3 eV on Co)", "starting_structure": "a calculated one from the Materials Project"}, "values": {"conductivity_W_per_m_K": null}, "ground_state": {"method": "r²SCAN+U", "program": "dft", "energy_above_hull_meV_per_atom": 6, "magnetic_order": "antiferromagnetic", "kind_of_order_is_decided_in_this_method": false}, "notes_on_the_results": {"notes": ["The conductivity isn't settled, since in displacements as large as thermal motion's at 600 K the cubic forces are 40.2% of the harmonic ones, and we trust force constants of the lattice at rest only up to 30%. The fitted force constants give no imaginary phonon.", "Its phonons' widths are on average 15.8% of their frequencies, counting none as over 100%, where we trust this perturbation theory only up to 8%. Without four-phonon scattering, whose calculated rates are unsure once they are so high, the mean width would be 7.3%. The solution itself came to 0.61 W/(m K), as a mean over directions. That and the figures below may be far off, and count as no values. In our tests, crystals that were too anharmonic mostly came out at 0.4 to 0.9 times their measured conductivities, but CuI at 4 times. The force constants were fitted to the forces in 50 randomly displaced supercells, with Born charges found by perturbation theory with PBEsol+U, on the crystal as relaxed in that, with a U of 3.32 eV on Co.", "By direction, the solution came to 0.48 W/(m K) along a, 0.59 along b and 0.76 along c.", "The heat capacity is 1.62 MJ/(m³ K). In displacements as large as classical thermal motion's, the cubic forces are 40% of the harmonic ones. The strongest bonds set that figure, which says little of a loosely held atom. Over all the modes, most of which carry little heat, the phonons' widths are on average 15.8% of their frequencies, and would be 7.3% without four-phonon scattering. Four-phonon collisions make 26% of the scattering of those that carry the heat.", "Half of the heat is carried by phonons below 32 cm⁻¹, and nine tenths below 87, in a spectrum that reaches 339 and whose widest gap runs from 223 to 274. Half is carried by free paths of over 6.3 nm, in modes that hold 0.88% of the heat capacity. Half is carried by phonons that are faster than 1.8 km/s, and half by those that live longer than 2.8 ps. These medians follow whichever modes still carry the heat, so more scattering can raise them.", "By frequency, in steps of 20 cm⁻¹ from zero, the shares of the heat are 21, 42, 17, 7, 4, 2 and 2%, with 3% above 140. By branch, counted from the lowest at each wavevector, the first 6 carry 19, 25, 17, 6, 6 and 2%, and the other 78 together 26%.", "These are the 8 modes with the largest shares of the heat on this mesh of 189 wavevectors, each with its number of equivalent wavevectors, its frequency, speed and lifetime, and their joint share: branch 3 at q = (0, 0, 1/9), ×2, 24 cm⁻¹, 4.2 km/s, 10 ps, 5.0%; branch 2 at q = (0, 1/7, 1/9), ×4, 16 cm⁻¹, 1.9 km/s, 17 ps, 3.5%; branch 2 at q = (1/3, 0, 1/9), ×4, 19 cm⁻¹, 1.8 km/s, 14 ps, 3.1%; branch 2 at q = (1/3, 1/7, 1/9), ×8, 22 cm⁻¹, 1.8 km/s, 8.1 ps, 3.1%; branch 3 at q = (0, 1/7, 0), ×2, 20 cm⁻¹, 3.2 km/s, 8.4 ps, 2.6%; branch 3 at q = (0, 1/7, 1/9), ×4, 31 cm⁻¹, 3.7 km/s, 3.4 ps, 2.5%; branch 3 at q = (1/3, 0, 0), ×2, 26 cm⁻¹, 2.9 km/s, 5.4 ps, 2.2%; branch 5 at q = (1/3, 1/7, 1/9), ×8, 40 cm⁻¹, 3.1 km/s, 1.8 ps, 2.1%. The modes nearest Γ also stand for the longer waves that the mesh misses, so their shares, and those of the lowest frequencies, depend on the mesh. The four-phonon rates are sampled at random, so the lifetime and share of a mode that is scattered mostly that way can be far off.", "It would be 22% higher without four-phonon scattering, the same with one isotope of each element, and the same by relaxation times, which treat every collision as resisting the flow. Tunnelling between modes gives 46% of it, or 0.28 W/(m K), which is left out of the shares of the heat above. Our own correction for the longest sound waves, which phono3py's mesh samples poorly, gives 8% of the conductivity. In grains of 100 nm, whose walls scatter every phonon, it is 0.57 W/(m K), or 93% as much. That includes 0.28 W/(m K) of tunnelling, which was calculated again with the walls' scattering added to the modes' widths. Of the heat in those grains, tunnelling aside, half is carried below 34 cm⁻¹ and nine tenths below 92, and the lowest three branches carry 57%. With tunnelling, the conductivity within such a grain is 0.45 W/(m K) along a, 0.56 along b and 0.71 along c. Tunnelling isn't calculated again for the mean values without four-phonon scattering and with one isotope of each element, but is held at 0.28 W/(m K).", "By the fitted force constants, the lowest optical mode at Γ is 34 cm⁻¹, moving the atoms mostly along b, with 59% of its kinetic energy on Cl (29% on Cl1 and 16% on Cl3), 23% on Co and 19% on Na (17% on Na1); and the lowest mode of the waves that double the cell, at q = (1/2, 0, 0), is 21 cm⁻¹, moving the atoms mostly along b, with 57% of its kinetic energy on Cl (28% on Cl3 and 16% on Cl1), 24% on Co and 18% on Na. Under 40 cm⁻¹ the fit can be off by tens of cm⁻¹, and can hide a weak instability. A mode can be low because its atoms are heavy, so these shares needn't show which atom is held most loosely.", "At 600 K its phonons are strongly damped. Heat then also shifts their frequencies, which is left out, and can change the value by a third or more.", "A separate calculation of its harmonic spectrum, by frozen waves, found no imaginary mode at its own wavevectors.", "The remaining notes are on the crystal's structure and ground state.", "The magnetic order is undecided, since the lowest states are too close to rank with confidence.", "The gap depends on the order: in r²SCAN+U and on the same k-points, another state, with a net moment of 3.0 μB per formula unit, has a gap that is 0.11 eV narrower."]}, "run_times": {"this_property": ["Drawing of randomly displaced supercells: 1 s on 4 vCPUs (AMD EPYC).", "r²SCAN+U single point, 54 runs (spin-polarised): from 23 s (84 atoms, 2 k-points) to 2.3 min (140 atoms, 4 k-points) on 16 vCPUs, summing to 45 min.", "PBEsol+U single point, 2 runs (28 atoms, 18 k-points, spin-polarised): 42 to 43 s each on 4 vCPUs (AMD EPYC).", "PBEsol+U single point (28 atoms, 60 k-points, spin-polarised): 35 s on 16 vCPUs (AMD EPYC).", "PBEsol+U search for the lowest filling of the orbitals (28 atoms, 4 k-points, spin-polarised, light settings): 64 s on 4 vCPUs (AMD EPYC).", "PBEsol+U relaxation (28 atoms, 18 k-points, spin-polarised, 4 steps): 24 s on 16 vCPUs (AMD EPYC).", "PBEsol+U single point with band energies, 2 runs (28 atoms, 60 k-points, spin-polarised): 46 s (bands at 26 k-points) and 78 s (bands at 80 k-points) on 16 vCPUs (AMD EPYC).", "PBEsol+U DFPT permittivity and Born charges with their ground state (28 atoms, 24 k-points, further k-points of its own for the field's response, spin-polarised): 1.8 min on 16 vCPUs (AMD EPYC).", "phono3py and FourPhonon, phonon Boltzmann transport with three-phonon scattering and randomly sampled four-phonon processes, after a fit of force constants to given forces (28 atoms, 189 three-phonon q-points): 5.5 min on 16 vCPUs (AMD EPYC).", "Together these used 15 vCPU-hours."]}}